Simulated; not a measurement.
{"formula": "SrTi2O5", "space_group": "Cmcm", "property": "orbital make-up of the electronic states", "method": {"name": "r²SCAN, with Löwdin's projections of the states", "program": "our DFT code", "known_error": "In our tests on 61 crystals, our DFT code and VASP agreed within 0.05 eV on a centre and 1 point on a share nine times in ten, but another choice of orbitals often changes a share by 10 to 60% of itself, and typically moves a centre by 0.1 eV, or by 0.3 for an early metal's d and 0.7 for a metal's p."}, "notes": ["Our DFT code projects the states on free atoms' orbitals, made orthogonal by Löwdin's method, and our own script averages over energy, so counts and shares are approximate.", "A shell's centre is the mean energy of the middle 80% of its filled states, over all its element's atoms, and its marks are the means around their 10% and 90% points. Its count includes its share of the bonds, so a formally empty shell has one too.", "What a shell has below the lowest energy that is counted, as in the 2s bands of N, O and F, is left out, so its count can be short.", "Energies are from the valence-band top, and states are counted down to −12 eV. A shell may have gaps between its marks, so its centre is a mean and needn't be a level. Weight in a distant band can pull a mark far out, and the centre too.", "The shares of the highest filled and the lowest empty state are means over any states that are degenerate with them. Those within 0.3 eV can differ, since a flatter band nearby can outweigh that state.", "The rest of the states lies in shells that aren't named, such as most elements' outer s, or in no orbital, as between the atoms. Most metals' empty p shells aren't projected on, so their neighbours' counts and shares take in part of that weight.", "The empty d shell of Sr is projected on for the shares, and not for the counts.", "The d shell of Sr is wide enough to take in part of the neighbours' states, so its weight in the filled states can be too high.", "The remaining notes are on the crystal's structure and ground state.", "The gap in r²SCAN is typically 20 to 30% too narrow, by our tests."], "caution": "The crystal's structure or ground state is in some doubt; see the notes after the results.", "structure": {"cell": {"a": 3.873, "b": 10.052, "c": 10.027}, "sites": [["Sr", "4c", 0, 0.0734, 0.25], ["Ti", "8f", 0, 0.3614, 0.059], ["O", "4c", 0, 0.3181, 0.25], ["O", "8f", 0, 0.1734, 0.5327], ["O", "8f", 0, 0.4581, 0.6104]], "relaxed_in": "r²SCAN", "starting_structure": "a calculated one from the Alexandria database"}, "values": {"filled_shells": {"Ti 3d": {"electrons_per_atom": 1.9, "centre_eV": -3.21, "lower_mark_eV": -4.3, "upper_mark_eV": -1.4}, "O 2p": {"electrons_per_atom": 5.0, "centre_eV": -2.29, "lower_mark_eV": -4.1, "upper_mark_eV": -0.7}}, "shares_within_0.3_eV_of_the_valence_band_top_percent": {"O 2p": 95, "Ti 3d": 2, "Sr 4d": 1, "the rest": 2}, "shares_within_0.3_eV_of_the_conduction_band_bottom_percent": {"Ti 3d": 94, "O 2p": 4, "Sr 4d": 1, "the rest": 1}, "shares_of_the_highest_filled_state_percent": {"O 2p": 96, "Ti 3d": 2, "the rest": 2}, "shares_of_the_lowest_empty_state_percent": {"Ti 3d": 94, "O 2p": 5, "Sr 4d": 1, "the rest": 1}}, "ground_state": {"method": "r²SCAN", "program": "our DFT code", "energy_above_hull_meV_per_atom": 65, "magnetic_order": "none"}, "notes_on_the_results": {"notes": ["The remaining notes are on the crystal's structure and ground state.", "Another structure of this formula, one built by analogy with a form of BaTi₂O₅, in space group C2, lies 53 meV per atom below the crystal."]}, "run_times": {"this_property": ["Our DFT code, r²SCAN single point with density of states, 2 runs (16 atoms, 147 k-points, 1,350-point k-mesh for the density of states): 25 to 27 s each on 16 vCPUs (AMD EPYC).", "Of these, the runs added for the analysis of the shells (methods run: r²SCAN) used 7.2 vCPU-minutes.", "Of these, the runs added for the analysis of the band edges (methods run: r²SCAN) used 6.7 vCPU-minutes.", "A calculation may also rest on runs that weren't added for it."]}}